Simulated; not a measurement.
{"formula": "Na2MgMoO4", "space_group": "P2/m", "property": "effective masses", "method": {"name": "r²SCAN+U without spin–orbit coupling or phonons, as the bare bands' conductivity masses, averaged over each edge's carriers at 300 K", "program": "The DFT code and BoltzTraP2 26.3.1"}, "notes": ["A carrier's mass is the harmonic mean over directions.", "The distance to the next band is the least at one k-point, among the states within 0.1 eV of the edge.", "The moments are held in their order, which a real crystal may have lost at 300 K. Another order, even of nearly the same energy, can halve or double a heavy mass.", "Values are capped at 50 mₑ. A heavier mass is only rough, and the interpolation's noise can make it far too light.", "These masses can depend strongly on the U, and with the same U two codes differed by a quarter in one of our tests. Real carriers in such a crystal may hop as small polarons, which are left out.", "The remaining notes are on the crystal's structure and ground state.", "The gap in r²SCAN+U may be too narrow, but a U on Mo or W can also open a gap in a crystal that is really a metal.", "r²SCAN+U can choose the wrong magnetic order, or give one to a crystal that really has none."], "caution": "Some of these results are doubtful; see the notes after them.", "values": {"electron_mass_mₑ": 5.5, "electron_masses_by_direction_mₑ": {"along b": 3.2, "along c": 4.4, "normal to the bc plane": "over 50"}, "electron_density_of_states_mass_mₑ": 7.7, "effective_density_of_conduction_states_at_300_K_per_cm3": 5.4e+20, "distance_to_the_next_conduction_band_of_its_spin_eV": 1.15, "hole_mass_mₑ": 2.9, "hole_masses_by_direction_mₑ": {"along b": 2.1, "at 7° from a": 2.3, "at 7° from the normal to the ab plane": 8.6}, "hole_density_of_states_mass_mₑ": 3.2, "effective_density_of_valence_states_at_300_K_per_cm3": 1.4e+20, "distance_to_the_next_valence_band_of_its_spin_eV": 0.9}, "structure": {"cell": {"a": 5.339, "b": 3.076, "c": 5.64, "beta": 108.07}, "sites": [["Na", "1a", 0, 0, 0], ["Na", "1e", 0.5, 0.5, 0], ["Mg", "1f", 0, 0.5, 0.5], ["Mo", "1g", 0.5, 0, 0.5], ["O", "2m", 0.2462, 0, 0.6973], ["O", "2n", 0.2653, 0.5, 0.287]], "relaxed_in": "r²SCAN+U (U = 2.7 eV on Mo)", "starting_structure": "a calculated one from the Alexandria database"}, "ground_state": {"method": "r²SCAN+U", "program": "dft", "energy_above_hull_meV_per_atom": 18, "magnetic_order": "antiferromagnetic"}, "notes_on_the_results": {"notes": ["Electrons: 3.24 mₑ along b, 4.42 along c and 110 normal to the bc plane, with a harmonic mean of 5.51. Their density-of-states mass, with all bands and valleys, is 7.72 mₑ. At the edge's own wavevector, the next band of its spin lies 1.25 eV higher. Among the states within 0.1 eV of the edge, that vertical distance falls to about 1.15 eV.", "The magnetic cell is twice as large as the crystal's primitive cell. That folds the bands, so the next band can be the same one, brought from another wavevector.", "The remaining notes are on the crystal's structure and ground state.", "A U works against bonds between atoms of Mo or W, and favours moments in their place. In this crystal, atoms of Mo or W have moments, and their polyhedra share edges or faces. Not all such neighbours really bond. But if these do, their moments, their couplings and the gap may be false, and a form with shorter bonds may be more stable. An oxide may also seem much more stable than it is: of 36 with such moments, the U lowered the energy above the hull in 28, and by over 100 meV per atom in 11."], "on_the_method": {"known_error": "We have no test on magnets or on bands as narrow as its electrons', whose masses depend strongly on the functional and the U, and whose real carriers often hop as small polarons."}}, "run_times": {"this_property": ["r²SCAN+U single point with band energies, 4 runs (16 atoms, 6×6×6 k-mesh, spin-polarised): from 18 s (bands at 88 k-points) to 32 s (bands at 320 k-points) on 16 vCPUs (Intel Xeon), summing to 1.7 min.", "BoltzTraP2, band interpolation and Boltzmann transport (16 atoms, 4 bands, 340 irreducible k-points): 4 s on 4 vCPUs (AMD EPYC).", "Together these used 27 vCPU-minutes."]}}